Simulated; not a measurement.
{"formula": "CoAsS", "space_group": "P2_13", "property": "band gap", "method": {"name": "HSE06, without phonons or spin–orbit coupling, but for the values that name the coupling", "program": "dft", "known_error": "In our tests on eight compounds of Cr, Fe, Co or Ni without moments, HSE06's gap was always wider than the measured one, by 0.5 to 2.3 eV, about as much as it lay above plain r²SCAN's."}, "notes": ["If this gap lies between the filled and the empty d levels of Co, HSE06 may overstate it, since in pyrite it sets such levels over 1 eV farther apart than GW does (Zhang and Jiang, 2021, Front. Chem. 9, 747972).", "HSE06's band edges were sought on its k-mesh, at points where the ground state's bands lie at or near their edges, and where its own levels pointed to a narrower gap. So a place that symmetry doesn't fix is usually taken from those bands, and is only rough.", "Coordinates of k are in the reciprocal axes of the conventional cell.", "The remaining notes are on the crystal's structure and ground state.", "A real form can lie above another if it is made at high pressure or temperature. DFT can also misrank two forms, as r²SCAN puts rutile above anatase, and hcp Co above bcc."], "caution": "The crystal's structure or ground state is in some doubt; see the notes after the results.", "structure": {"cell": {"a": 5.561}, "sites": [["Co", "4a", 0.0065, 0.0065, 0.0065], ["As", "4a", 0.3798, 0.3798, 0.3798], ["S", "4a", 0.6176, 0.6176, 0.6176]], "relaxed_in": "r²SCAN", "starting_structure": "a calculated one from the Materials Project"}, "values": {"band_gap_eV": 1.76, "gap_type": "indirect", "valence_top_at": "near k = (0.36, 0, 0.34)", "conduction_bottom_at": "near k = (0.11, 0, 0)", "least_direct_gap_eV": 2.09, "least_direct_gap_at": "near k = (0.29, 0, 0)", "band_gap_with_spin_orbit_eV": 1.73}, "measured": ["Measured on CoAsS (cobaltite, Pca21): band gap 0.6 eV (298 K).", "Measured on CoAsS (cobaltite, Pca21): band gap 0.75 eV (298 K).", "Measured on CoAsS (cobaltite, Pca21): band gap 0.5 eV."], "ground_state": {"method": "r²SCAN", "program": "dft", "energy_above_hull_meV_per_atom": 12, "band_gap_eV": 1.13, "magnetic_order": "none"}, "notes_on_the_results": {"notes": ["The gap with spin–orbit coupling is HSE06's, less the 0.03 eV that the coupling takes from the gap in r²SCAN on this structure.", "The remaining notes are on the crystal's structure and ground state.", "The crystal lies 12 meV per atom above another structure of this formula, one from the Materials Project in space group Pmn2_1."]}, "run_times": {"this_property": ["HSE06 single point with band energies (12 atoms, 5×5×5 k-mesh, bands at 6 k-points): 59 s on 16 vCPUs (AMD EPYC).", "r²SCAN+SOC single point with band energies (12 atoms, 54 k-points, with a search for the band edges over many further k-points): 37 s on 16 vCPUs (AMD EPYC).", "Together these used 26 vCPU-minutes.", "Of these, the runs added for a study of the band edges with spin–orbit coupling (methods run: r²SCAN+SOC) used 9.9 vCPU-minutes.", "A calculation may also rest on runs that weren't added for it."]}}